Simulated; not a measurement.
{"stack_from_the_bottom_up": "Mo(110) | Ni3Si(111)", "subject": "The electrical resistance and the adhesion of a clean, sharp join of two conductors, as at the floor of a via in a chip's wiring.", "series": ["Sharp joins with Mo(110) (what changes is the other conductor, and with it the match of the lattices)", "Sharp joins with Ni3Si(111) (what changes is the other conductor, and with it the match of the lattices)"], "method": {"structure": "Plane-wave PAW r²SCAN in our DFT code, at 0 K, with a smooth cutoff centred on 480 eV and no spin–orbit coupling. The slab has 140 atoms and 84 Å², with vacuum beyond it and a dipole correction. Its crystals share one plane lattice, at which each bulk was relaxed along the normal. Each lead's outer planes keep that bulk's spacing, and the upper ones move as one block. The rest was relaxed with 12 k-points in the plane and 0.2 eV of Gaussian smearing, without spin.", "search": "The learned potentials PET-MAD-XS and PET-MAD proposed forms, in 360 relaxations and short anneals. Those varied each crystal's translation and twin, and the number of each lead's atoms at its face (by whole formula units), which come from or go to its bulk. 2 of 2 independent searches ended within 0.01 J/m² of PET-MAD's lowest. r²SCAN relaxed 3 forms, and the lowest that kept both leads' crystals whole is given. The faces, their terminations and orientation, and the repeat were chosen, and not searched. The interfaces were kept sharp, so mixing and reaction weren't tried.", "resistance": "Landauer transmission at zero bias between two semi-infinite perfect crystals, from plane-wave PAW DFT in our DFT code, in r²SCAN, PBEsol and LAK (the meta-GGA of Lebeda, Aschebrock and Kümmel), all on one structure. The junction's potential comes from a slab of 296 atoms, with about 15 Å or more of each crystal, k-points that span 57 Å or more, Fermi–Dirac occupations at 300 K and no search for lower electronic states. Each crystal's potential comes from a bulk run of its own. The plane waves fade out smoothly around 480 eV in r²SCAN, 360 eV in PBEsol and 570 eV in LAK. The conductance per area, G, is averaged over the electrons' energies at 300 K, with the atoms at rest, and is summed over 62 inequivalent k-points in r²SCAN, on a fixed mesh of 12×10. With G₁ and G₂ the perfect crystals' ballistic conductances, the specific resistance is 1/G − (1/G₁ + 1/G₂)/2, a formula that takes the arriving electrons' directions to be randomised. 1 fΩ m² is 10⁻¹⁵ Ω m².", "adhesion": "The work of adhesion parts two materials. A bare lead is left with a perfect, pure face, for which any atoms come from or go to its bulk. Each half keeps the stack's plane lattice, and was shaken and relaxed by r²SCAN, with no search for reconstructions. The energies are single points with 20 k-points and 0.15 eV of smearing, extrapolated to none, each with a search for lower electronic states, which tries other magnetic orders in r²SCAN only. PBEsol and RPBE use r²SCAN's structures, scaled evenly to their own mean volume of the two leads."}, "checks_and_errors": {"resistance": "This method missed its lab check. On sharp joins of 27 pairs of elemental metals, the main method differed from the resistances measured in cold, mostly sputtered multilayers by a factor of 1.8 on average, with 16 too high, and several off by over threefold. A magnet counted by a quarter of the sum of its two spins' resistances. Without the 4 pairs that mix most in those samples the mean factor was 1.6. Where two pairs' measurements differ by over 75%, it ordered them rightly 83% of the time. Through a layer of h-BN it was many orders of magnitude under the one measurement, whose transferred sheet may not have been in clean contact. We found no usable measurement for a conducting liner, a residue or a compound's join. As a second code, SIESTA with TBtrans repeated 88 of our smaller junctions in PBEsol, on the same structures and by the same formula. Of those, 53 had a liner or residue, and 81 were drawn at random. It gave no result on 2 more. It hadn't finished 2 more. Our DFT code's whole resistance differed from SIESTA's by a median 1.9%, and by at most 17%.", "adhesion": "Works of adhesion missed our lab check, on 12 similar pairs, nearly all with Cu. Clean cells at 0 K differed from the measurements, most of which were made hot, by 99% of their size on average (10 too high).", "our_tests_of_these_stacks": "In 12 stacks, longer leads with refined k-points moved the resistance by under 4%, but by 9% through graphene. In eight, denser k-points moved the work by under 1%. Relaxing 4 Å more of each lead moved the work by up to 3%, and the resistance by up to 4% in six joins and by 5, 9 and 21% through three crystalline films. In 12 joins drawn at random, a search of twice the effort from another seed found a form over 0.01 J/m² lower once, by 0.02 J/m². Another orientation can change both values far more. ", "limits": "A real join is often rough, mixed or contaminated. A small repeat has no widely spaced misfit dislocations, and fixes the crystals' orientation and strain."}, "layers_in_r²SCAN": {"lower Mo": {"crystal": "bcc", "surface_cells": 12, "principal_strains_in_the_plane_percent": [1.8, -2.4], "strain_along_the_normal_percent": 0.6}, "upper Ni3Si": {"crystal": "L12", "surface_cells": 4, "principal_strains_in_the_plane_percent": [2.5, -1.8], "strain_along_the_normal_percent": -0.3, "least_angle_between_its_closest_rows_and_those_of_the_crystal_below_deg": 7}, "atoms_added_to_the_lower_and_the_upper_lead's_perfect_face": [0, 0]}, "resistance": {"by_method": {"r²SCAN": {"specific_resistance_fOhm_m2": 5.16, "conductance_per_fOhm_m2": 0.1385, "perfect_crystal's_ballistic_conductance_per_fOhm_m2": {"lower Mo": 1.16, "upper Ni3Si": 0.306}, "percent_of_channels_reflected": {"lower Mo": 88.1, "upper Ni3Si": 54.7}, "percent_that_must_reflect_for_want_of_a_channel_at_the_same_wavevector_of_this_cell": {"lower Mo": 74.0, "upper Ni3Si": 0.0}, "change_in_the_resistance_on_every_other_k_point_percent": 0.5}, "PBEsol": {"specific_resistance_fOhm_m2": 5.49, "conductance_per_fOhm_m2": 0.1303, "perfect_crystal's_ballistic_conductance_per_fOhm_m2": {"lower Mo": 1.2, "upper Ni3Si": 0.283}, "percent_of_channels_reflected": {"lower Mo": 89.1, "upper Ni3Si": 53.9}, "percent_that_must_reflect_for_want_of_a_channel_at_the_same_wavevector_of_this_cell": {"lower Mo": 77.0, "upper Ni3Si": 3.0}, "change_in_the_resistance_on_every_other_k_point_percent": -0.3}, "LAK": {"specific_resistance_fOhm_m2": 4.74, "conductance_per_fOhm_m2": 0.1496, "perfect_crystal's_ballistic_conductance_per_fOhm_m2": {"lower Mo": 1.11, "upper Ni3Si": 0.335}, "percent_of_channels_reflected": {"lower Mo": 86.5, "upper Ni3Si": 55.3}, "percent_that_must_reflect_for_want_of_a_channel_at_the_same_wavevector_of_this_cell": {"lower Mo": 70.0, "upper Ni3Si": 0.0}, "change_in_the_resistance_on_every_other_k_point_percent": -0.7}}, "range_across_methods_as_percent_of_their_mean": 14.6, "what_it_adds_to_a_via_of_10_by_10_nm_in_r²SCAN_ohm": 51.6, "specific_resistance_if_the_join_scattered_every_electron_at_random_from_r²SCAN's_leads_fOhm_m2": 2.06}, "adhesion": {"lower Mo | upper Ni3Si": {"work_of_adhesion_J_m2": {"r²SCAN": 4.31, "PBEsol": 4.6, "RPBE": 3.62}, "work_functions_of_the_parted_faces_in_r²SCAN_eV": {"lower half": 4.59, "upper half": 5.02}}}, "with_copper_for_comparison": {"Cu(111) | Mo(110)": {"specific_resistance_fOhm_m2": {"r²SCAN": 1.46, "PBEsol": 1.39, "LAK": 1.53}, "work_of_adhesion_J_m2": {"r²SCAN": 3.58, "PBEsol": 3.82, "RPBE": 2.85}}, "Cu(111) | Ni3Si(111)": {"specific_resistance_fOhm_m2": {"r²SCAN": 7.41, "PBEsol": 7.99, "LAK": 6.62}, "work_of_adhesion_J_m2": {"r²SCAN": 3.37, "PBEsol": 3.6, "RPBE": 2.54}}}, "bonds_and_charges_in_r²SCAN": {"lower Mo | upper Ni3Si": {"spacing_of_the_two_first_layers_A": 2.21, "their_ranges_of_heights_A": [0.07, 0.21], "pairs_of_the_two_materials": {"Mo-Si": {"shortest_A": 2.57, "within_3.07_A": {"per_nm2": 11.9, "mean_A": 2.73}}, "Mo-Ni": {"shortest_A": 2.52, "within_3.3_A": {"per_nm2": 40.6, "mean_A": 2.75}}}, "atoms_at_the_interface": {"lower Mo": {"Mo": {"atoms": 12, "mean_bader_charge_e": 0.19, "mean_hirshfeld_moment_muB": 0.0}}, "upper Ni3Si": {"Si": {"atoms": 4, "mean_bader_charge_e": 0.24, "mean_hirshfeld_moment_muB": 0.0}, "Ni": {"atoms": 12, "mean_bader_charge_e": -0.26, "mean_hirshfeld_moment_muB": 0.0}}}}, "the leads' deeper relaxed planes": {"lower Mo": {"Mo": {"atoms": 24, "mean_bader_charge_e": 0.01, "mean_hirshfeld_moment_muB": 0.0}}, "upper Ni3Si": {"Si": {"atoms": 8, "mean_bader_charge_e": 0.45, "mean_hirshfeld_moment_muB": -0.01}, "Ni": {"atoms": 24, "mean_bader_charge_e": -0.16, "mean_hirshfeld_moment_muB": 0.06}}}, "net_bader_charge_e_per_nm2": {"lower Mo": 2.9, "upper Ni3Si": -2.9}}, "notes": ["r²SCAN found moments of up to 0.3 μB in the stack and 0.3 μB in the upper half, counting the slab's far faces. The other methods' single points lost them, so those moments may be an artefact of r²SCAN."], "structure": {"about": "The relaxed slab. Its first 24 atoms and its next 32 are perfect crystal, which the lower and the upper lead continue.", "cell_A": [[8.6985, 0.0, 0.0], [0.0, 9.6252, 0.0], [0.0, 0.0, 33.0]], "atoms_A": [["Mo", 0.0, 3.208, 8.742], ["Mo", 2.175, 1.604, 8.742], ["Mo", 4.349, 0.0, 8.742], ["Mo", 6.524, 8.021, 8.742], ["Mo", 0.0, 6.417, 8.742], ["Mo", 2.175, 4.813, 8.742], ["Mo", 4.349, 3.208, 8.742], ["Mo", 6.524, 1.604, 8.742], ["Mo", 0.0, 0.0, 8.742], ["Mo", 2.175, 8.021, 8.742], ["Mo", 4.349, 6.417, 8.742], ["Mo", 6.524, 4.813, 8.742], ["Mo", 0.0, 1.604, 6.5], ["Mo", 2.175, 0.0, 6.5], ["Mo", 4.349, 8.021, 6.5], ["Mo", 6.524, 6.417, 6.5], ["Mo", 0.0, 4.813, 6.5], ["Mo", 2.175, 3.208, 6.5], ["Mo", 4.349, 1.604, 6.5], ["Mo", 6.524, 0.0, 6.5], ["Mo", 0.0, 8.021, 6.5], ["Mo", 2.175, 6.417, 6.5], ["Mo", 4.349, 4.813, 6.5], ["Mo", 6.524, 3.208, 6.5], ["Si", 3.327, 6.426, 23.667], ["Si", 7.677, 8.833, 23.667], ["Si", 3.327, 1.614, 23.667], ["Si", 7.677, 4.02, 23.667], ["Ni", 3.327, 8.833, 23.667], ["Ni", 7.677, 1.614, 23.667], ["Ni", 3.327, 4.02, 23.667], ["Ni", 7.677, 6.426, 23.667], ["Ni", 1.153, 7.63, 23.667], ["Ni", 5.502, 0.411, 23.667], ["Ni", 1.153, 2.817, 23.667], ["Ni", 5.502, 5.223, 23.667], ["Ni", 5.502, 7.63, 23.667], ["Ni", 1.153, 0.411, 23.667], ["Ni", 5.502, 2.817, 23.667], ["Ni", 1.153, 5.223, 23.667], ["Si", 6.248, 6.426, 25.662], ["Si", 1.899, 8.833, 25.662], ["Si", 6.248, 1.614, 25.662], ["Si", 1.899, 4.02, 25.662], ["Ni", 6.248, 8.833, 25.662], ["Ni", 1.899, 1.614, 25.662], ["Ni", 6.248, 4.02, 25.662], ["Ni", 1.899, 6.426, 25.662], ["Ni", 4.074, 7.63, 25.662], ["Ni", 8.423, 0.411, 25.662], ["Ni", 4.074, 2.817, 25.662], ["Ni", 8.423, 5.223, 25.662], ["Ni", 8.423, 7.63, 25.662], ["Ni", 4.074, 0.411, 25.662], ["Ni", 8.423, 2.817, 25.662], ["Ni", 4.074, 5.223, 25.662], ["Mo", 8.664, 8.036, 15.481], ["Mo", 2.156, 6.416, 15.454], ["Mo", 4.326, 4.824, 15.439], ["Mo", 6.555, 3.201, 15.481], ["Mo", 0.054, 1.606, 15.424], ["Mo", 2.196, 0.002, 15.436], ["Mo", 4.323, 8.008, 15.438], ["Mo", 6.472, 6.417, 15.412], ["Mo", 8.667, 4.799, 15.48], ["Mo", 2.199, 3.206, 15.437], ["Mo", 4.379, 1.604, 15.446], ["Mo", 6.556, 0.008, 15.485], ["Mo", 8.688, 6.418, 13.231], ["Mo", 2.156, 4.804, 13.225], ["Mo", 4.363, 3.221, 13.226], ["Mo", 6.535, 1.604, 13.233], ["Mo", 0.003, 0.006, 13.222], ["Mo", 2.155, 8.029, 13.226], ["Mo", 4.333, 6.417, 13.214], ["Mo", 6.519, 4.817, 13.216], ["Mo", 0.004, 3.203, 13.222], ["Mo", 2.193, 1.603, 13.204], ["Mo", 4.363, 9.614, 13.227], ["Mo", 6.518, 8.016, 13.216], ["Mo", -0.002, 4.812, 10.981], ["Mo", 2.177, 3.208, 10.982], ["Mo", 4.359, 1.604, 10.978], ["Mo", 6.525, -0.003, 10.983], ["Mo", -0.002, 8.022, 10.981], ["Mo", 2.168, 6.417, 10.979], ["Mo", 4.343, 4.812, 10.983], ["Mo", 6.525, 3.212, 10.983], ["Mo", -0.002, 1.604, 10.986], ["Mo", 2.178, 0.0, 10.982], ["Mo", 4.342, 8.022, 10.983], ["Mo", 6.523, 6.416, 10.985], ["Si", 3.454, 6.427, 17.685], ["Si", 7.619, 8.84, 17.777], ["Si", 3.108, 1.614, 17.683], ["Si", 7.614, 4.012, 17.774], ["Ni", 3.282, 8.855, 17.647], ["Ni", 7.496, 1.613, 17.621], ["Ni", 3.276, 4.002, 17.648], ["Ni", 7.792, 6.426, 17.564], ["Ni", 1.226, 7.621, 17.65], ["Ni", 5.337, 0.421, 17.668], ["Ni", 0.972, 2.833, 17.62], ["Ni", 5.567, 5.21, 17.624], ["Ni", 5.571, 7.646, 17.621], ["Ni", 0.974, 0.392, 17.622], ["Ni", 5.333, 2.81, 17.664], ["Ni", 1.219, 5.231, 17.654], ["Si", 6.231, 6.427, 19.651], ["Si", 1.84, 8.835, 19.677], ["Si", 6.133, 1.614, 19.672], ["Si", 1.838, 4.018, 19.677], ["Ni", 6.176, 8.842, 19.684], ["Ni", 1.798, 1.614, 19.637], ["Ni", 6.175, 4.009, 19.684], ["Ni", 1.864, 6.426, 19.685], ["Ni", 4.042, 7.63, 19.65], ["Ni", 8.327, 0.423, 19.69], ["Ni", 3.972, 2.818, 19.702], ["Ni", 8.381, 5.222, 19.661], ["Ni", 8.384, 7.632, 19.66], ["Ni", 3.973, 0.409, 19.704], ["Ni", 8.327, 2.805, 19.689], ["Ni", 4.041, 5.222, 19.652], ["Si", 0.422, 6.426, 21.674], ["Si", 4.754, 8.834, 21.681], ["Si", 0.397, 1.614, 21.688], ["Si", 4.754, 4.019, 21.68], ["Ni", 0.405, 8.83, 21.669], ["Ni", 4.741, 1.615, 21.685], ["Ni", 0.404, 4.023, 21.67], ["Ni", 4.77, 6.427, 21.658], ["Ni", 6.942, 7.628, 21.667], ["Ni", 2.556, 0.417, 21.676], ["Ni", 6.919, 2.816, 21.682], ["Ni", 2.598, 5.22, 21.668], ["Ni", 2.598, 7.633, 21.667], ["Ni", 6.919, 0.411, 21.683], ["Ni", 2.556, 2.811, 21.675], ["Ni", 6.941, 5.224, 21.667]]}, "run_times": ["r²SCAN relaxation of a bulk crystal, in our DFT code (1 atoms): 5 s on 8 vCPUs (AMD EPYC).", "r²SCAN relaxation of a bulk crystal, in our DFT code (4 atoms): 9 s on 16 vCPUs (AMD EPYC).", "r²SCAN relaxation of the bulk crystals on their common plane lattice, in our DFT code (4 atoms): 28 s on 16 vCPUs (AMD EPYC).", "search for the stack's forms with the learned potentials PET-MAD-XS and PET-MAD, 2 runs (140 atoms): 710 to 757 s each on 16 vCPUs (AMD EPYC).", "r²SCAN relaxation of the stack, in our DFT code, 3 runs (140 atoms): 323 to 604 s each on 32 vCPUs (AMD EPYC, Intel Xeon).", "r²SCAN single point, in our DFT code (140 atoms): 3,209 s on 32 vCPUs (Intel Xeon).", "r²SCAN relaxation of one of the parted halves, in our DFT code, 2 runs (60 to 80 atoms): 221 to 271 s each on 16 vCPUs (Intel Xeon).", "r²SCAN single point, in our DFT code, 2 runs (60 to 80 atoms): 1,107 to 3,778 s each on 16 vCPUs (Intel Xeon).", "PBEsol relaxation of a bulk crystal, in our DFT code, 2 runs (1 to 4 atoms): 5 to 23 s each on 16 vCPUs (AMD EPYC, Intel Xeon).", "PBEsol single point, in our DFT code (60 atoms): 939 s on 16 vCPUs (Intel Xeon).", "RPBE relaxation of a bulk crystal, in our DFT code, 2 runs (1 to 4 atoms): 4 to 71 s each on 16 vCPUs (AMD EPYC, Intel Xeon).", "RPBE single point, in our DFT code (60 atoms): 408 s on 16 vCPUs (AMD EPYC).", "r²SCAN relaxation of one of the parted halves, in our DFT code (80 atoms): 21 s on one H100.", "r²SCAN single point, in our DFT code (80 atoms): 58 s on one H100.", "PBEsol single point, in our DFT code, 2 runs (80 to 140 atoms): 17 to 34 s each on one H100.", "RPBE single point, in our DFT code, 2 runs (80 to 140 atoms): 23 to 34 s each on one H100.", "r²SCAN transmission in our DFT code (296 atoms): 327 s on one H100.", "PBEsol transmission in our DFT code (296 atoms): 207 s on one H100.", "LAK transmission in our DFT code (296 atoms): 270 s on one H100."]}